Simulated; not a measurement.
{"formula": "K2Mg(CO3)2", "space_group": "R-3m", "property": "the elastic constants, and the bulk, shear and Young's moduli", "method": {"name": "small strains, starting from the crystal as relaxed in BEEF-vdW", "program": "VASP 6.6.1", "run_in": "BEEF-vdW", "as_run": ["VASP strained the relaxed crystal, in BEEF-vdW."], "by_quantity": ["bulk modulus: BEEF-vdW, Hill's mean"], "in_general": "The cell is strained slightly along each independent direction, its atoms are relaxed, and the elastic constants are read from the stresses, in the ground state's own method and magnetic order. The moduli are Hill's means for a dense polycrystal at 0 K. They say how a perfect crystal gives at first, and nothing of when it yields or breaks. Our DFT code, VASP or ABINIT gives the forces and stresses, and our own scripts fit the constants to them. Outside our DFT code they also relax the atoms, and they correct VASP's stress for its cutoff."}, "notes": ["VASP strained the relaxed crystal, in BEEF-vdW."], "caution": "Some of these results are doubtful; see the notes after them.", "structure": {"cell": {"a": 5.234, "c": 17.905}, "sites": [["K", "6c", 0, 0, 0.2115], ["Mg", "3a", 0, 0, 0], ["C", "6c", 0, 0, 0.4024], ["O", "18h", 0.1432, 0.8568, 0.5961]], "relaxed_in": "BEEF-vdW", "starting_structure": "a calculated one from the Materials Project"}, "values": {"bulk_modulus_in_GPa": 52, "shear_modulus_in_GPa": 26, "Young's_modulus_in_GPa": 68}, "notes_on_the_results": {"notes": ["Elastic constants in GPa (atoms relaxed under strains of about 1%, x along a and y in the plane of a and b): C₁₁ = 147, C₁₂ = 47.5, C₁₃ = 22.1, C₃₃ = 54.3, C₄₄ = 12.4, C₁₄ = −1.8.", "A polycrystal, by Hill's mean: bulk modulus 51.9 GPa, shear modulus 26.5 GPa, Young's modulus 67.8 GPa, Poisson's ratio 0.28. The crystal is so anisotropic that the mean is only a rough guide, since Reuss's and Voigt's bounds put the shear modulus between 20.9 and 32.0 GPa."]}, "run_times": {"this_calculation": ["The learned potential PET-OMat, finite-difference Hessian to precondition DFT's relaxation, 5 runs (11 atoms): 13 to 16 s each on 4 vCPUs (AMD EPYC), summing to 73 s.", "VASP, BEEF-vdW relaxation in a fixed cell for the elastic constants, 5 runs (11 atoms, 196 k-points): from 1.7 min (2 steps) to 9.6 min (4 steps) on 16 vCPUs, summing to 27 min.", "Together these used 7.2 vCPU-hours."]}}